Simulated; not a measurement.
{"material": "amorphous SiO₂/largely crystalline HfO₂ with an oxide layer of Tm, at 10.9×10¹⁴ cations/cm²", "family": "thinner and thicker dipole layers between amorphous silica and largely crystalline hafnia", "design": {"dopant": "Tm", "codopant": null, "share": 50, "cations": 12}, "added_cations_1e14_per_cm2": {"Tm": 10.88}, "method": "Learned potentials made this structure. NEP89 quenched the two films, and PET-MAD relaxed them, and then, with every mass set to 25 u, melted the middle of the stack at 5000 K, held it at 3200 K for 4.5 ps, cooled it to 1400 K in 9 ps and then to 100 K, and relaxed it. r²SCAN in our DFT code at 500 eV (PAW, Γ point, dipole correction) then relaxed it for up to 12 steps, towards 0.12 eV/Å. Atoms tagged 0 stayed where the potentials put them, and those tagged 2 moved as one body. The undoped stacks' and crystalline oxides' values were calculated beforehand in our DFT code, with the same PAW files. A threshold shift is the vacuum step of a blank, which is the same stack with a layer of HfO₂, less this stack's. The learned potential is poor for open 4f shells, so it melted Lu in place of Tm, and only the DFT relaxation tells the two apart. There Tm is trivalent, with its 4f electrons held in the core, so their levels are left out of the gap. The blank's layer has as many cations as this one. What HSE06 adds to the blank is taken from a blank with eight. No cell was tested for whether bonds still join the silica to the hafnia.", "check_against_measurements": "At this dose the method failed its check. With La, Al and Y, mean shifts from the blank were 0.37 V off, where predicting no shift gives 0.29, though the three came out in the measured order. From the stack with no layer, which wasn't the check's zero, they were 0.20 V off. The measured values were interpolated or scaled from other doses, and the other elements and quantities are unchecked at this one. No measured shift was compared for Tm.", "limits": "There is no silicon channel, gate metal or fixed charge, and the layer was put at the interface by hand. The potentials have no explicit long-range electrostatics. PET-MAD's energies favour large dipoles more than r²SCAN's do, so it probably exaggerates differences between layers. The slab's free faces can set its gap. The melt's height is fixed by an assumed volume for each oxide, which the added thickness mostly repeats.", "note": "This is one small glass. Its step scatters from glass to glass by 0.6 to 1.2 V, depending on the layer, so only the mean of many is a prediction. A state's shares are as our DFT code divides it among the atoms, and another division would give other shares.", "caution": "Some of these results are doubtful; see the notes after them.", "zero_of_the_shifts": "The blank only adds HfO₂ to HfO₂, which should shift nothing, yet its vacuum step lies 0.41 ± 0.05 V from that of the stack with no layer, for an unknown cause. So the zero of these shifts is unsure by about that much, and those from the blank were mostly more negative than the measured ones. This layer's mean shift is negative from the blank and positive from the stack with no layer, so the calculation doesn't show which way it moves a threshold.", "threshold_shift_of_all_cells_V": {"mean": -0.392, "standard_error": 0.08, "cells": 128, "mean_from_the_stack_with_no_layer": 0.018}, "r2SCAN": {"vacuum_step_hafnia_less_silica_eV": -1.385, "slab_gap_eV": 4.133, "highest_filled_state_shares": {"O": 0.95, "Si": 0.04, "Hf": 0.0, "Tm": 0.02}, "lowest_empty_state_shares": {"O": 0.4, "Si": 0.0, "Hf": 0.59, "Tm": 0.01}, "threshold_shift_V": -0.358, "largest_force_left_eV_per_angstrom": 0.426, "dopants": {"Tm": {"effective_coordination_number": 5.03, "oxygen_bond_angstrom": 2.212, "share_of_its_oxygens_on_Si": 0.57, "share_of_its_oxygens_on_Hf": 0.42}}, "Si_O_Si_bridges": 38, "oxygens_on_one_Si": 20, "O_O_bonds": 0}, "structure_from_the_learned_potentials": {"cell_angstrom": [10.5, 10.5, 30.0], "elements": "O O O O Si O O Si Si Si O O Si O O O O Si Si O O O O O Si Si O Si O O O O O Si Si Si O Si Si Si Si O O O O O O Si O O O O O O O O O O Si Si Si O O Si O O Si O O O Si O O O O O Hf O O Hf O O O O Hf O O O O O O O Hf O Hf O Hf O O Hf O O Hf Hf Hf Hf O Hf Hf O O Hf O O Hf O O O O O O Hf Hf O Hf O O O O O Hf Hf Hf O O Hf O Hf O O Hf O O O O Tm O O Tm O O Tm Tm Tm O O O Tm O Tm Tm O O O O O O Tm O O Tm Tm O Tm", "tags": "101101000001100010010001011001010111111110001101100101011110111010010001211112222122122111112211122211121112211212122121211121121212222212211222111111111111111111111111111111", "positions_angstrom": [[2.201, 1.91, 11.665], [8.428, 9.501, 7.222], [1.338, 2.526, 9.321], [9.963, 5.529, 16.375], [6.46, 1.243, 5.746], [7.574, 8.376, 12.133], [7.334, 5.438, 5.463], [0.918, 10.482, 6.26], [5.293, 10.36, 7.991], [8.407, 6.592, 5.921], [3.147, 2.494, 5.829], [7.136, 6.129, 10.836], [6.896, 7.746, 10.781], [2.041, 4.934, 5.799], [6.105, 4.55, 7.713], [6.341, 0.931, 7.338], [5.339, 0.082, 9.587], [0.314, 2.493, 8.073], [7.405, 8.448, 7.918], [1.201, 5.206, 10.336], [0.814, 1.424, 6.982], [8.409, 8.034, 5.091], [5.873, 8.886, 7.529], [4.617, 4.939, 10.066], [0.693, 5.272, 6.667], [1.853, 7.838, 15.239], [5.204, 7.182, 14.186], [3.574, 0.929, 5.874], [9.287, 2.164, 8.466], [5.236, 2.607, 9.218], [3.861, 0.274, 7.35], [5.332, 7.994, 10.582], [2.281, 0.068, 5.362], [1.501, 9.185, 9.019], [9.515, 2.159, 15.23], [8.561, 5.372, 11.012], [8.191, 3.009, 15.8], [0.556, 6.34, 9.446], [8.81, 2.301, 10.06], [1.34, 2.174, 17.328], [10.362, 6.797, 17.239], [7.872, 6.982, 7.413], [10.147, 10.115, 5.311], [5.003, 0.852, 5.076], [8.888, 8.206, 14.503], [0.703, 7.957, 9.749], [0.218, 3.897, 7.332], [5.829, 1.516, 10.239], [7.238, 9.339, 16.232], [9.927, 5.966, 5.896], [1.153, 6.205, 7.894], [3.515, 9.171, 12.009], [7.592, 0.254, 5.085], [6.933, 6.205, 16.095], [3.555, 4.084, 7.84], [8.538, 3.819, 10.593], [8.818, 0.758, 14.771], [0.783, 7.917, 16.458], [1.102, 1.487, 10.573], [6.264, 4.364, 6.081], [3.739, 8.225, 10.689], [1.212, 10.489, 9.948], [9.488, 6.211, 9.959], [4.898, 4.13, 8.753], [10.028, 1.697, 10.981], [6.743, 2.852, 5.631], [3.355, 4.049, 6.214], [5.246, 1.673, 11.705], [0.94, 9.397, 7.464], [4.732, 4.597, 5.525], [8.635, 9.6, 5.613], [7.617, 8.461, 9.513], [4.472, 9.597, 23.109], [8.092, 9.379, 19.387], [10.241, 3.289, 14.311], [5.644, 6.313, 19.191], [4.838, 6.272, 16.072], [7.241, 0.851, 24.868], [1.943, 9.596, 22.903], [0.701, 2.598, 24.491], [7.24, 7.854, 24.88], [2.665, 9.2, 15.144], [7.24, 4.346, 24.875], [4.797, 4.352, 24.917], [4.162, 0.721, 19.127], [4.797, 7.846, 24.92], [4.476, 2.6, 23.104], [5.766, 7.88, 21.098], [8.276, 0.788, 21.205], [5.77, 1.081, 20.478], [3.093, 4.427, 21.255], [3.065, 0.821, 21.168], [5.946, 2.598, 24.497], [9.719, 9.597, 23.112], [4.301, 4.566, 19.113], [0.314, 6.364, 18.755], [7.062, 2.626, 20.844], [4.799, 0.85, 24.92], [7.192, 6.106, 22.919], [5.944, 9.597, 24.501], [8.709, 0.603, 17.541], [3.086, 7.819, 21.255], [9.437, 0.794, 19.4], [0.695, 6.098, 24.493], [1.859, 2.621, 20.743], [1.63, 9.689, 20.772], [0.587, 7.784, 21.022], [3.358, 7.848, 23.388], [5.94, 6.099, 24.501], [0.155, 9.603, 19.27], [8.298, 4.41, 21.257], [8.605, 7.85, 23.402], [0.627, 4.355, 20.673], [7.19, 9.599, 22.915], [6.919, 6.096, 20.814], [4.475, 6.1, 23.101], [10.053, 4.352, 24.922], [5.15, 1.069, 17.397], [1.994, 7.851, 24.867], [0.553, 1.008, 20.858], [9.721, 6.102, 23.107], [1.769, 6.077, 20.808], [6.756, 9.68, 20.818], [5.842, 4.167, 20.429], [3.361, 4.349, 23.385], [2.915, 4.808, 13.17], [1.9, 3.509, 16.655], [1.947, 2.6, 22.903], [0.482, 2.439, 18.734], [1.994, 4.345, 24.86], [4.298, 7.869, 19.572], [3.362, 0.848, 23.386], [8.608, 4.35, 23.4], [10.054, 0.85, 24.92], [9.723, 2.602, 23.108], [0.699, 9.596, 24.492], [8.308, 7.773, 21.341], [8.611, 0.849, 23.397], [1.994, 0.846, 24.856], [2.834, 6.547, 15.428], [9.537, 7.917, 19.74], [1.944, 6.104, 22.907], [10.052, 7.846, 24.924], [7.196, 2.604, 22.914], [4.771, 7.757, 17.297], [3.798, 0.686, 12.728], [5.45, 0.078, 14.533], [0.25, 1.552, 16.202], [3.698, 0.369, 15.875], [4.626, 4.62, 17.184], [1.153, 7.566, 13.768], [2.903, 4.445, 11.086], [1.904, 3.493, 14.552], [9.517, 4.386, 19.347], [3.005, 1.716, 14.439], [9.162, 7.87, 17.549], [2.983, 9.51, 19.269], [6.956, 7.828, 17.73], [2.434, 0.991, 17.577], [9.442, 9.613, 16.123], [8.491, 5.031, 15.032], [7.455, 1.483, 10.246], [3.104, 6.806, 11.146], [3.034, 6.154, 19.224], [5.514, 9.464, 19.154], [3.406, 2.701, 19.35], [8.989, 5.666, 12.61], [9.681, 7.688, 12.738], [8.247, 6.233, 19.29], [3.079, 8.794, 9.288], [3.307, 6.926, 13.198], [6.964, 1.002, 16.271], [8.322, 2.615, 19.31], [6.667, 8.762, 14.18]]}, "structure_after_r2SCAN": {"cell_angstrom": [10.5, 10.5, 30.0], "elements": "O O O O Si O O Si Si Si O O Si O O O O Si Si O O O O O Si Si O Si O O O O O Si Si Si O Si Si Si Si O O O O O O Si O O O O O O O O O O Si Si Si O O Si O O Si O O O Si O O O O O Hf O O Hf O O O O Hf O O O O O O O Hf O Hf O Hf O O Hf O O Hf Hf Hf Hf O Hf Hf O O Hf O O Hf O O O O O O Hf Hf O Hf O O O O O Hf Hf Hf O O Hf O Hf O O Hf O O O O Tm O O Tm O O Tm Tm Tm O O O Tm O Tm Tm O O O O O O Tm O O Tm Tm O Tm", "tags": "101101000001100010010001011001010111111110001101100101011110111010010001211112222122122111112211122211121112211212122121211121121212222212211222111111111111111111111111111111", "positions_angstrom": [[1.99, 1.819, 11.731], [8.428, 9.501, 7.222], [1.32, 2.413, 9.356], [9.441, 5.351, 16.501], [6.46, 1.243, 5.746], [7.321, 8.217, 11.994], [7.334, 5.438, 5.463], [0.918, 10.482, 6.26], [5.293, 10.36, 7.991], [8.407, 6.592, 5.921], [3.147, 2.494, 5.829], [7.064, 6.023, 10.564], [6.752, 7.624, 10.603], [2.041, 4.934, 5.799], [6.105, 4.55, 7.713], [6.341, 0.931, 7.338], [5.308, 0.062, 9.591], [0.314, 2.493, 8.073], [7.405, 8.448, 7.918], [1.074, 4.94, 10.19], [0.814, 1.424, 6.982], [8.409, 8.034, 5.091], [5.873, 8.886, 7.529], [4.575, 4.824, 10.115], [0.693, 5.272, 6.667], [1.553, 7.7, 14.783], [4.985, 6.901, 13.76], [3.574, 0.929, 5.874], [9.287, 2.164, 8.466], [5.152, 2.563, 9.126], [3.861, 0.274, 7.35], [5.224, 7.819, 10.225], [2.281, 0.068, 5.362], [1.457, 9.147, 8.988], [9.237, 2.17, 14.84], [8.475, 5.332, 10.935], [7.905, 3.003, 15.427], [0.608, 6.287, 9.48], [8.736, 2.269, 10.022], [1.098, 2.236, 16.873], [10.034, 6.761, 16.985], [7.872, 6.982, 7.413], [10.147, 10.115, 5.311], [5.003, 0.852, 5.076], [8.825, 8.225, 14.169], [0.684, 7.921, 9.727], [0.218, 3.897, 7.332], [5.74, 1.526, 10.204], [7.132, 9.403, 15.886], [9.927, 5.966, 5.896], [1.153, 6.205, 7.894], [3.508, 8.956, 11.836], [7.592, 0.254, 5.085], [6.742, 6.497, 15.66], [3.555, 4.084, 7.84], [8.53, 3.803, 10.492], [8.571, 0.778, 14.342], [0.486, 7.566, 15.985], [0.957, 1.362, 10.591], [6.264, 4.364, 6.081], [3.658, 8.115, 10.448], [1.112, 10.386, 9.987], [9.541, 6.292, 10.148], [4.898, 4.13, 8.753], [9.895, 1.598, 10.964], [6.743, 2.852, 5.631], [3.355, 4.049, 6.214], [5.068, 1.727, 11.627], [0.94, 9.397, 7.464], [4.732, 4.597, 5.525], [8.635, 9.6, 5.613], [7.619, 8.456, 9.504], [4.113, 9.751, 22.689], [7.822, 9.547, 18.971], [9.934, 3.332, 13.95], [5.349, 6.48, 18.742], [4.624, 6.34, 15.712], [6.882, 1.005, 24.448], [1.584, 9.749, 22.483], [0.342, 2.751, 24.071], [6.882, 8.007, 24.46], [2.029, 9.216, 14.82], [6.882, 4.5, 24.455], [4.438, 4.505, 24.497], [3.893, 0.882, 18.749], [4.438, 7.999, 24.5], [4.117, 2.753, 22.684], [5.44, 7.998, 20.71], [7.962, 0.942, 20.798], [5.47, 1.216, 20.095], [2.764, 4.595, 20.831], [2.744, 0.967, 20.766], [5.587, 2.752, 24.077], [9.36, 9.751, 22.692], [4.007, 4.702, 18.721], [0.073, 6.513, 18.514], [6.772, 2.768, 20.424], [4.44, 1.004, 24.5], [6.833, 6.26, 22.5], [5.585, 9.751, 24.081], [8.501, 0.721, 17.095], [2.757, 7.964, 20.835], [9.134, 0.93, 18.957], [0.337, 6.252, 24.073], [1.538, 2.773, 20.313], [1.335, 9.841, 20.347], [0.271, 7.959, 20.677], [2.999, 8.002, 22.968], [5.581, 6.252, 24.081], [-0.115, 9.738, 18.853], [7.97, 4.541, 20.838], [8.246, 8.003, 22.982], [0.31, 4.463, 20.22], [6.832, 9.753, 22.496], [6.609, 6.219, 20.39], [4.116, 6.254, 22.681], [9.694, 4.505, 24.502], [4.915, 1.069, 17.037], [1.635, 8.005, 24.447], [0.248, 1.168, 20.407], [9.362, 6.255, 22.688], [1.426, 6.218, 20.359], [6.472, 9.802, 20.41], [5.538, 4.316, 20.015], [3.002, 4.503, 22.965], [2.737, 4.474, 12.776], [1.661, 3.517, 16.109], [1.588, 2.754, 22.483], [0.196, 2.57, 18.235], [1.635, 4.499, 24.44], [3.997, 8.005, 19.201], [3.004, 1.002, 22.966], [8.25, 4.504, 22.98], [9.695, 1.003, 24.5], [9.364, 2.755, 22.688], [0.34, 9.749, 24.072], [7.958, 7.966, 20.928], [8.252, 1.003, 22.977], [1.635, 1.0, 24.436], [2.682, 6.56, 15.018], [9.256, 8.08, 19.383], [1.586, 6.258, 22.487], [9.693, 8.0, 24.504], [6.837, 2.758, 22.494], [4.533, 7.995, 16.745], [3.804, 0.441, 12.64], [5.198, -0.209, 14.261], [0.038, 1.551, 15.731], [3.455, 0.002, 15.724], [4.464, 4.698, 16.83], [0.977, 7.322, 13.297], [2.767, 3.945, 10.744], [1.688, 3.104, 14.027], [9.225, 4.488, 18.814], [2.918, 1.42, 14.3], [8.961, 7.974, 17.203], [2.727, 9.65, 18.864], [6.706, 7.999, 17.412], [2.174, 1.063, 17.218], [9.32, 9.675, 15.724], [8.289, 5.02, 14.734], [7.362, 1.504, 10.239], [2.871, 6.737, 10.701], [2.746, 6.298, 18.801], [5.255, 9.557, 18.764], [3.12, 2.846, 18.949], [8.734, 5.64, 12.548], [9.543, 7.682, 12.354], [7.95, 6.402, 18.904], [3.046, 8.851, 9.114], [3.109, 6.564, 12.778], [6.701, 0.994, 15.821], [8.011, 2.732, 18.874], [6.517, 8.44, 14.016]]}, "notes_on_the_results": {"known_limit": "Where our DFT code holds a lanthanide's 4f shell in the core, it uses pslibrary's PAW files with an added f projector. That projector was set by agreement with VASP, so a repeat in VASP isn't wholly independent. "}, "run_times": ["melt and quench of 2 cells with the learned potential PET-MAD, 64 runs (174 atoms): 3,238 to 5,021 s each on 4 vCPUs (AMD EPYC).", "r²SCAN relaxation in our DFT code, 128 runs (174 atoms): 156 to 1,093 s each on 16 vCPUs (AMD EPYC, Intel Xeon).", "HSE06 single point in our DFT code, 4 runs (174 atoms): 609 to 1,750 s each on 16 vCPUs (AMD EPYC, Intel Xeon)."]}